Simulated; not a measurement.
{"formula": "Sr3Al2P4", "space_group": "C2/c", "property": "point defect", "of": {"defect": "Sr vacancy", "site": ["Sr", "4e", 0, 0.0983, 0.25]}, "method": {"name": "r²SCAN supercell at one k-point, searched from several starting structures in PBEsol, corrected for its size, and set against HSE06's band edges", "program": "VASP 6.6.1, with our DFT code for the band edges and the permittivity, and pydefect 0.10.1 for the correction", "known_error": "This sort of defect wasn't checked systematically, but donors' levels deeper than 0.1 eV were 0.4 eV from measured ones on average, and anion vacancies' 0.6 eV; formation energies were 0.5 eV off for Schottky and Frenkel pairs, nearly all in halides, and a like calculation of neutral oxygen vacancies was 0.8 eV off."}, "notes": ["Only the nearest neighbours are listed, so longer bonds may be left out.", "The remaining notes are on the crystal's structure and ground state.", "The gap in r²SCAN is typically 20 to 30% too narrow, by our tests."], "caution": "Some of these results are doubtful; see the notes after them.", "structure": {"cell": {"a": 13.199, "b": 10.184, "c": 6.682, "beta": 91.21}, "sites": [["Sr", "4e", 0, 0.0983, 0.25], ["Sr", "8f", 0.1226, 0.3692, 0.5427], ["Al", "8f", 0.2051, 0.1231, 0.9197], ["P", "8f", 0.1186, 0.3225, 0.0237], ["P", "8f", 0.1608, 0.0789, 0.5789]], "relaxed_in": "r²SCAN", "starting_structure": "a calculated one from the Materials Project"}, "values": {"stable_charges": null, "transition_levels": null, "formation_energy_with_fermi_level_at_valence_band_top_eV": null, "formation_energy_with_fermi_level_in_mid_gap_eV": null}, "ground_state": {"method": "r²SCAN", "program": "our DFT code", "energy_above_hull_meV_per_atom": 0, "magnetic_order": "none"}, "notes_on_the_results": {"notes": ["Charges from +4 to −2 were calculated, in a supercell of 54 atoms whose images lie 10.2 Å apart. There, at one mean-value k-point, away from Γ, VASP relaxed 35 defect structures with PBEsol, and then, with r²SCAN, the best at each charge that the defect held. A relaxation stops, often at its first step in the second functional, once it is predicted to gain under 4 meV more in the first or 8 meV in the second, and that gain is counted. One that runs out of steps may have up to 50 meV left. The size correction (after Kumagai and Oba) uses a static permittivity of 13.3 to 17.2 by axis. Of two sites it is on the one that is lowest at a charge of −2, by 0.04 eV in PBEsol. Its other charges were started only there, and on another site its levels may differ.", "The band edges are HSE06's, by our DFT code, 2.0 eV apart. Aligned by the mean electrostatic potential, HSE06's valence-band top lies 0.28 eV below r²SCAN's, and its conduction-band bottom 0.07 eV above r²SCAN's, whose gap is 1.62 eV with the supercell's settings. Unless it is said below, a deep level stays put while those edges move, so its depth changes by that edge's shift.", "The defect's levels aren't settled, since at a charge of +2 the whole cell rearranged. Started from the same rearrangement, the perfect supercell gains nothing that matters in PBEsol, so the rearrangement is the defect's own, and reaches too far for this cell.", "The study goes on without counting those runs of the defect, so none of the numbers below is settled. As the Fermi level rises through the gap, the defect's charge goes from +4 to +2, then 0, then −2. (+4/+2) isn't settled: at a charge of +3, its electron might trap itself in so polar a crystal, and no distortion that would trap it was calculated. Whatever that state's energy, the charges +4 and +2 cross 0.09 eV above the valence-band top and 1.89 eV below the conduction-band bottom. The charge of +2 may not be stable at all, since the state at a charge of +3 may lie lower. (+2/0) isn't settled: at a charge of +1, its electron might trap itself in so polar a crystal, and no distortion that would trap it was calculated. Whatever that state's energy, the charges +2 and 0 cross 0.12 eV above the valence-band top and 1.86 eV below the conduction-band bottom. The charge of 0 may not be stable at all, since the state at a charge of +1 may lie lower. (0/−2) lies 0.56 eV above the valence-band top and 1.42 eV below the conduction-band bottom. It takes more than one electron at once (negative U), and there the charge −1 lies 0.20 eV higher with its hole self-trapped (and its self-interaction taken out).", "At a charge of −2, its 6 nearest P (at first 3.03 to 3.17 Å away) move about 0.1 Å outwards, and its 4 nearest Al (at first 3.54 to 3.68 Å away) move by under 0.05 Å on average. At a charge of 0, one P atom nearby moves 1.0 Å towards the site, and then has 1 P at 2.27 Å and 1 Al at 2.29 Å. At a charge of +2, one P atom nearby moves 2.1 Å towards the site, and then has 2 P at 2.22 to 2.32 Å and 1 Al at 2.59 Å. At a charge of +4, one P atom nearby moves 1.8 Å towards the site, and then has 2 P at 2.19 to 2.39 Å and 1 Al at 2.50 Å, while 2 other P atoms move 1.0 to 1.1 Å towards the site, and 4 atoms have between them formed 3 P–P bonds of 2.18 to 2.39 Å.", "Formation energy, not settled: 1.13 eV with the Fermi level in mid-gap (1.57 eV at the valence-band top and −0.85 eV at the conduction-band bottom), under the conditions of growth that favour the defect most, with a chemical potential, counted from the element at 0 K, of −2.42 eV for Sr, in equilibrium with solid AlP from the Materials Project and solid SrP₃ from the Materials Project. Under the conditions that favour it least, it costs 1.36 eV more. Where the energy is below zero, the defect would form until it had moved the Fermi level.", "At a charge of −1 the defect can capture an electron from the conduction-band bottom, which frees 1.62 eV. Its luminescence isn't settled, since its levels aren't, so these numbers are only for information. The atoms then move, by 3.0 amu^½ Å in mass-weighted distance, and give 0.46 eV to phonons, so the emission peaks at 1.16 eV. Of that relaxation, 0.09 eV is the correction for the cell's size, mostly for the ions' polarisation beyond it. The motion and its forces are only those within the cell. By the forces that set off that motion, the phonons' mean energy is 32 meV, and so the Huang–Rhys factor is 15. That makes the band 0.29 eV wide at half its height in the cold, and 0.39 eV at 300 K. The two states' parabolas cross 0.72 eV up, which is the classical barrier to capture without light. Any error in HSE06's gap passes into these energies. This capture is at the level (−1/−2), 0.35 eV above the valence-band top and 1.62 eV below the conduction-band bottom. That isn't among the levels above, since the state at a charge of −1 misses being stable by 0.20 eV where it comes nearest. In that state the hole traps itself. It is shared by two P, which close from 3.69 to 3.29 Å and hold 37% and 20% of its orbital.", "At a charge of +2 at least one starting structure didn't settle, or rearranged the whole cell, and is left out. At a charge of 0 or above, the vacancy's holes can bond the anions around it in many ways. So further starting structures brought those anions together, or moved one towards the empty site. The most promising new structures, if any, were also relaxed in r²SCAN, and count where it finds them clearly lower. A still lower one isn't ruled out.", "These further numbers aren't settled. States at a charge of +3 and +1 aren't counted, since this method can't put a further, loosely held hole on the same footing as the trapped first one. Another state at a charge of +2 isn't counted, since the whole cell rearranged. If they are counted, then by r²SCAN's own states, at +4, +3, +2, +1, 0 and −2, without the trapped one, (+4/+3) lies 0.22 eV inside the valence band, (+2/0) lies 0.34 eV above the valence-band top and the metastable (+2/+1) lies 0.56 eV above the valence-band top.", "The remaining notes are on the crystal's structure and ground state.", "Learned potentials relaxed some other structures of this formula and put them higher, and DFT didn't calculate them, so one may still be lower."]}, "run_times": {"this_property": ["Our DFT code, r²SCAN single point (18 atoms, 24 k-points): 9 s on 4 vCPUs (AMD EPYC).", "Our DFT code, HSE06 single point (18 atoms, 36 k-points): 84 s on 32 vCPUs (AMD EPYC).", "Our DFT code, r²SCAN single point with band energies (18 atoms, 50 k-points, bands at 4 k-points): 13 s on 4 vCPUs (AMD EPYC).", "Our DFT code, r²SCAN DFPT Γ-point phonons, permittivity and Born charges with their ground state (18 atoms, 32 k-points, further k-points of its own for the field's response): 81 s on 16 vCPUs (AMD EPYC).", "pydefect, finite-size charge corrections, 38 runs: 2 to 3 s each on 4 vCPUs, summing to 90 s.", "Its runs, timed or not, include those on the perfect crystal, and any on an element, but not those behind its hull of competing phases."]}}